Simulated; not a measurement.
{"formula": "ScSbS3", "space_group": "P2_1/m", "property": "phonon spectrum", "method": {"name": "harmonic phonons by finite displacements in r²SCAN+rVV10", "program": "The DFT code for the forces and phonopy 4.13 for the interpolation, with our own scripts for the force constants and sums", "known_error": "In our tests of r²SCAN on insulators without moments, the highest optical frequency at Γ, without any longitudinal shift, was typically 1.3% from the measured one (91 crystals) and the entropy at 298 K 1.2% (62), with nine in ten within about 6 and 4%, but one soft polar mode was 30% too low."}, "notes": ["The force constants are from frozen waves at 12 distinct wavevectors, on a superlattice that is at least 13 Å across.", "The LO–TO splitting is from Born charges and ε∞ found by perturbation theory with r²SCAN.", "The optical frequencies at Γ are without the shift of the longitudinal modes.", "The sums over the modes are given whether or not the crystal survives to each temperature, and leave out anharmonicity and thermal expansion.", "An instability between the calculated wavevectors could be missed, as could a weak one to a uniform strain.", "The Debye temperature is that of a Debye spectrum with the same mean frequency, and can lie far from the usual one, which rests on the sound waves.", "The dispersion's lines are in the reciprocal axes of the conventional cell, and run from Γ up to the wave that doubles the primitive cell. A point with * is interpolated, which is least sure for the lowest branches, and can make a real mode imaginary. At ζ = 0 the longitudinal modes have their shift for that direction.", "Wavevectors q are in the reciprocal axes of the conventional cell.", "The values leave out spin–orbit coupling.", "The remaining notes are on the crystal's structure and ground state.", "Without spin–orbit coupling, a narrow gap in r²SCAN+rVV10 of a compound of Sb, Te, Hg or Tl can be too wide as well as too narrow."], "structure": {"cell": {"a": 6.814, "b": 3.745, "c": 9.112, "beta": 90.61}, "sites": [["Sc", "2e", 0.068, 0.25, 0.1784], ["Sb", "2e", 0.4193, 0.25, 0.8013], ["S", "2e", 0.0942, 0.25, 0.6704], ["S", "2e", 0.4033, 0.25, 0.3361], ["S", "2e", 0.7871, 0.25, 0.9872]], "relaxed_in": "r²SCAN+rVV10", "starting_structure": "a calculated one from the Alexandria database"}, "values": {"has_imaginary_modes": false, "highest_frequency_cm-1": 356, "optical_frequencies_at_gamma_cm-1": [61, 73, 74, 96, 99, 113, 141, 155, 163, 187, 201, 209, 209, 224, 226, 236, 237, 243, 246, 249, 263, 288, 292, 298, 314, 324, 331], "highest_longitudinal_frequency_at_gamma_cm-1": 356, "frequencies_at_zone_boundary_cm-1": {"q = (0, 0, 1/2)": [19, 22, 41, 59, 68, 72, 96, 98, 112, 140, 158, 159, 191, 197, 206, 215, 223, 228, 236, 237, 242, 246, 249, 267, 282, 295, 299, 318, 329, 354], "q = (1/2, 0, 1/2)": [48, 56, 61, 62, 74, 91, 102, 105, 108, 135, 138, 160, 191, 198, 199, 209, 220, 220, 223, 238, 243, 257, 272, 281, 290, 293, 304, 319, 327, 345], "q = (1/2, 0, 0)": [55, 56, 56, 61, 81, 91, 102, 106, 108, 134, 138, 156, 193, 196, 201, 210, 220, 222, 224, 239, 241, 249, 271, 282, 291, 297, 306, 320, 323, 354], "q = (1/2, 1/2, 0)": [76, 76, 83, 83, 105, 105, 128, 128, 159, 159, 187, 187, 199, 199, 213, 213, 229, 229, 237, 237, 246, 246, 265, 265, 276, 276, 293, 293, 315, 315], "q = (1/2, 1/2, 1/2)": [76, 76, 83, 83, 105, 105, 128, 128, 158, 158, 189, 189, 200, 200, 217, 217, 228, 228, 234, 234, 247, 247, 266, 266, 273, 273, 293, 293, 317, 317], "q = (0, 1/2, 1/2)": [76, 76, 91, 91, 119, 119, 125, 125, 157, 157, 184, 184, 191, 191, 210, 210, 223, 223, 242, 242, 253, 253, 271, 271, 284, 284, 290, 290, 308, 308], "q = (0, 1/2, 0)": [76, 76, 91, 91, 119, 119, 125, 125, 158, 158, 188, 188, 191, 191, 207, 207, 220, 220, 246, 246, 253, 253, 268, 268, 283, 283, 291, 291, 307, 307]}, "dispersion_cm-1": {"(ζ, 0, 0)": {"ζ = 0": [0, 0, 0, 61, 73, 74, 96, 99, 113, 141, 163, 173, 187, 201, 209, 210, 224, 226, 236, 237, 243, 249, 260, 288, 291, 298, 307, 322, 331, 355], "ζ = 1/4*": [28, 36, 55, 62, 76, 81, 94, 98, 111, 137, 158, 164, 190, 198, 199, 220, 221, 226, 231, 238, 240, 242, 270, 283, 289, 298, 310, 321, 326, 354], "ζ = 1/2": [55, 56, 56, 61, 81, 91, 102, 106, 108, 134, 138, 156, 193, 196, 201, 210, 220, 222, 224, 239, 241, 249, 271, 282, 291, 297, 306, 320, 323, 354]}, "(0, ζ, 0)": {"ζ = 0": [0, 0, 0, 61, 73, 74, 99, 103, 113, 141, 155, 163, 196, 201, 209, 209, 224, 234, 237, 243, 246, 249, 263, 288, 292, 298, 314, 324, 331, 340], "ζ = 1/4": [52, 66, 69, 78, 88, 101, 107, 135, 146, 150, 162, 170, 190, 191, 208, 218, 225, 232, 233, 249, 249, 256, 271, 279, 280, 284, 292, 306, 309, 335], "ζ = 1/2": [76, 76, 91, 91, 119, 119, 125, 125, 158, 158, 188, 188, 191, 191, 207, 207, 220, 220, 246, 246, 253, 253, 268, 268, 283, 283, 291, 291, 307, 307]}, "(0, 0, ζ)": {"ζ = 0": [0, 0, 0, 61, 73, 74, 96, 100, 113, 141, 155, 163, 187, 201, 209, 210, 224, 226, 236, 237, 243, 247, 249, 263, 288, 292, 298, 315, 331, 354], "ζ = 1/4*": [13, 15, 27, 60, 72, 73, 96, 99, 112, 140, 156, 162, 189, 200, 207, 213, 223, 227, 236, 237, 242, 246, 249, 265, 285, 293, 298, 317, 330, 354], "ζ = 1/2": [19, 22, 41, 59, 68, 72, 96, 98, 112, 140, 158, 159, 191, 197, 206, 215, 223, 228, 236, 237, 242, 246, 249, 267, 282, 295, 299, 318, 329, 354]}}, "density_of_states": {"bin_width_cm-1": 20, "percent_of_modes": [0, 1, 2, 8, 7, 5, 5, 6, 3, 8, 8, 11, 7, 9, 10, 5, 3, 1]}, "mean_frequency_cm-1": 197, "mean_frequency_by_element_cm-1": {"Sc": 203, "Sb": 115, "S": 222}, "debye_temperature_of_the_mean_frequency_K": 378, "widest_gap_cm-1": 0, "zero_point_energy_meV_per_atom": 36.7, "vibrational_free_energy_meV_per_atom": {"50 K": 36, "100 K": 33, "200 K": 17, "298 K": -10, "600 K": -133, "1000 K": -355}, "vibrational_entropy_J_per_K_mol_atoms": {"50 K": 2.8, "100 K": 9.3, "200 K": 21.4, "298 K": 30.2, "600 K": 46.9, "1000 K": 59.4}, "isochoric_heat_capacity_J_per_K_mol_atoms": {"50 K": 5.6, "100 K": 13.6, "200 K": 20.8, "298 K": 22.9, "600 K": 24.4, "1000 K": 24.7}, "isochoric_specific_heat_at_298_K_J_per_g_K": 0.435, "mean_on_site_force_constant_N_per_m": {"Sc": 126, "Sb": 133, "S": 102}, "rms_displacement_along_one_axis_at_298_K_Å": {"Sc": 0.096, "Sb": 0.101, "S": 0.1}, "rms_displacement_along_one_axis_at_0_K_Å": {"Sc": 0.048, "Sb": 0.04, "S": 0.053}, "rms_displacement_by_axis_at_298_K_Å": {"Sc": {"a": 0.089, "b": 0.089, "c": 0.109}, "Sb": {"a": 0.096, "b": 0.091, "c": 0.115}, "S": {"a": 0.098, "b": 0.096, "c": 0.106}}}, "ground_state": {"method": "r²SCAN+rVV10", "program": "dft", "energy_above_hull_meV_per_atom": 48, "magnetic_order": "none"}, "notes_on_the_results": {"notes": ["The zone's boundary is listed only where a wave doubles the cell. The softest mode there has 47% of its kinetic energy on Sb, 36% on S and 17% on Sc, and moves the atoms mostly along b.", "The spectrum has no gap wider than 6 cm⁻¹."]}, "run_times": {"this_property": ["r²SCAN+rVV10 single point, 83 runs: from 12 s (10 atoms, 256 k-points) to 58 s (20 atoms, 128 k-points) on 16 vCPUs (AMD EPYC), summing to 42 min.", "r²SCAN+rVV10 single point, 32 runs (40 atoms): from 48 s to 2.1 min (both of those: 64 k-points) on 16 vCPUs, summing to 38 min.", "r²SCAN DFPT permittivity and Born charges with their ground state (10 atoms, 108 k-points, further k-points of its own for the field's response): 28 s on 16 vCPUs (AMD EPYC).", "phonopy, phonon spectrum and thermal properties from given force constants (10 atoms): 3 s on 4 vCPUs (AMD EPYC).", "phonopy, phonon density of states from given force constants (10 atoms): 2 s on 4 vCPUs (AMD EPYC).", "phonopy, phonon dispersion from given force constants (10 atoms): 2 s on 4 vCPUs (AMD EPYC).", "Together these used 22 vCPU-hours."]}}